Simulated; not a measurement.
{"formula": "TaN", "space_group": "Fm-3m", "property": "vacancy", "of": {"defect": "Ta vacancy", "charge": 0}, "method": {"name": "r²SCAN supercell, relaxed in a fixed cell", "program": "dft", "known_error": "In 25 pure metals the vacancy's energy was 0.3 eV from the measured one on average and up to 1.1 eV off; no alloy or metallic compound was checked, and of magnetic compounds only two oxides, whose O vacancies were 0.3 and 0.9 eV too high."}, "notes": ["It is in a supercell of 54 atoms that repeats every 9.3 Å.", "The values leave out spin–orbit coupling."], "caution": "Some of these results are doubtful; see the notes after them.", "structure": {"cell": {"a": 4.396}, "sites": [["Ta", "4a", 0, 0, 0], ["N", "4b", 0.5, 0.5, 0.5]], "relaxed_in": "r²SCAN", "starting_structure": "a calculated one from the Materials Project"}, "values": {"formation_energy_with_its_atom_put_in_its_element_eV": -1.75, "the_same_with_no_atom_moved_eV": -1.26, "element_as": "bcc Ta (space group Im-3m)", "change_of_net_moment_muB": 0.0}, "ground_state": {"method": "r²SCAN", "program": "dft", "energy_above_hull_meV_per_atom": 397, "magnetic_order": "none"}, "notes_on_the_results": {"notes": ["Another defect let the crystal relax to a form that is 58 meV per atom lower, so the crystal is unstable at 0 K, and these numbers are for the undistorted form.", "Since its energy is below zero, the perfect crystal would give up some Ta to the element.", "Relaxing moves the nearest atoms: 6 N by 0.05 Å inwards on average.", "A learned potential (PET-OMat) finds the crystal itself ready to distort, which may be its own error, so DFT started from the undistorted crystal. Other minima weren't looked for, and one may be lower.", "The remaining notes are on the crystal's structure and ground state.", "The crystal lies 397 meV per atom above another structure of this formula, a measured one (COD 2106407) in space group P-62m."]}, "run_times": {"this_property": ["The learned potential PET-OMat, relaxations of a supercell with a vacancy (53 atoms, 1 defect position): 23 s on 16 vCPUs (AMD EPYC).", "r²SCAN relaxation in a fixed cell, 2 runs (3×3×3 k-mesh): 18 s (54 atoms, 4 steps) and 38 s (53 atoms, 7 steps) on 16 vCPUs (AMD EPYC).", "r²SCAN single point, 3 runs (53 atoms): from 14 s (7×7×7 k-mesh) to 28 s (3×3×3 k-mesh, spin-polarised) on 16 vCPUs, summing to 58 s.", "r²SCAN single point, 3 runs: from 1 s (2 atoms, 9×9×9 k-mesh) to 13 s (53 atoms, 3×3×3 k-mesh) on 4 vCPUs (AMD EPYC), summing to 16 s.", "Together these used 38 vCPU-minutes.", "Its runs, timed or not, include those on the perfect crystal, but not any shared ones behind its element's energy."]}}